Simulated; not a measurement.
{"formula": "CaCuN", "space_group": "P4_2/mmc", "property": "lattice thermal conductivity", "of": {"temperature_K": 300}, "method": {"name": "the phonons' Boltzmann equation with three-phonon, four-phonon and isotope scattering, and wave-like tunnelling between branches, on forces from r²SCAN", "program": "The DFT code, phono3py 4.13 and FourPhonon 1.3, with our own scripts for the force constants", "known_error": "In our test of r²SCAN near 300 K on 44 crystals that are bonded in three dimensions, it lay typically 13% above single crystals' measured values and 50% above polycrystals', and one in ten was off by a factor of 2."}, "notes": ["The conductivity is a mean over directions, for the perfect lattice as it is at 0 K, whether or not that survives to this temperature.", "The force constants were fitted to the forces in 108 randomly displaced supercells, with Born charges found by perturbation theory with r²SCAN.", "The strongest bonds set the cubic forces' share, which says little of a loosely held atom.", "The carriers' medians are weighted by the heat that each mode carries, and that of the free path needn't be the product of the other two. These medians follow whichever modes still carry the heat, so more scattering can raise them.", "The carriers' speed along a direction is only its part that way, and the figures that name no direction are of the mean.", "Branches are counted from the lowest at each wavevector.", "The phonons' mesh has 2,025 wavevectors, and a listed mode's share of the heat is that of all its equivalent wavevectors together. The modes nearest Γ also stand for the longer waves that the mesh misses, so their shares, and those of the lowest frequencies, depend on the mesh. The four-phonon rates are sampled at random, so the lifetime and share of a mode that is scattered mostly that way can be far off.", "Tunnelling between branches is in the conductivity, and is left out of the shares of the heat and of the medians.", "The crystal is taken as perfectly ordered, and any mixing of its elements on one kind of site, as in a solid solution, would usually lower the conductivity, and greatly if their masses differ widely.", "Wavevectors q are in the reciprocal axes of the conventional cell."], "caution": "The crystal's structure or ground state is in some doubt; see the notes after the results.", "values": {"conductivity_W_per_m_K": 12, "conductivity_by_axis_W_per_m_K": {"a": 14, "b": 14, "c": 5.8}, "isotopically_pure_conductivity_W_per_m_K": 12, "conductivity_in_100_nm_grains_W_per_m_K": 9.2, "conductivity_by_axis_within_one_100_nm_grain_W_per_m_K": {"a": 12, "b": 12, "c": 4.2}, "frequency_below_which_heat_is_carried_in_100_nm_grains_cm-1": {"50%": 130, "90%": 247}, "percent_of_heat_by_the_lowest_three_branches_in_100_nm_grains": 38, "lattice_thermal_diffusivity_mm2_per_s": 5.0, "isochoric_heat_capacity_MJ_per_m3_K": 2.32, "heat_carriers": {"median_free_path_nm": 14, "median_speed_km_per_s": 3.0, "median_lifetime_ps": 5.1, "percent_of_heat_capacity_that_carries_half_the_heat": 7.7}, "heat_carriers_along_the_best_direction": {"median_speed_km_per_s": 2.6, "median_lifetime_ps": 4.9, "percent_of_heat_capacity_that_carries_half_the_heat": 4.0}, "heat_carriers_along_the_worst_direction": {"median_speed_km_per_s": 2.1, "median_lifetime_ps": 8.4, "percent_of_heat_capacity_that_carries_half_the_heat": 1.3}, "frequency_below_which_heat_is_carried_cm-1": {"50%": 121, "90%": 236}, "percent_of_heat_by_frequency_cm-1": {"0 to 50": 13, "50 to 100": 24, "100 to 150": 28, "150 to 200": 16, "200 to 250": 11, "250 to 300": 4, "over 300": 4}, "percent_of_heat_by_branch": {"1": 15, "2": 14, "3": 17, "4": 9, "5": 11, "6": 7, "7 to 18": 26}, "modes_that_carry_the_most_heat": [{"branch": 3, "at": "q = (1/15, 0, 1/9)", "equivalent_wavevectors": 8, "frequency_cm-1": 51, "speed_km_per_s": 6.0, "lifetime_ps": 21, "percent_of_heat": 1.9}, {"branch": 3, "at": "q = (1/15, 0, 0)", "equivalent_wavevectors": 4, "frequency_cm-1": 45, "speed_km_per_s": 6.8, "lifetime_ps": 26, "percent_of_heat": 1.8}, {"branch": 1, "at": "q = (1/15, 0, 0)", "equivalent_wavevectors": 4, "frequency_cm-1": 17, "speed_km_per_s": 2.9, "lifetime_ps": 120, "percent_of_heat": 1.5}, {"branch": 3, "at": "q = (0, 0, 1/9)", "equivalent_wavevectors": 2, "frequency_cm-1": 31, "speed_km_per_s": 5.4, "lifetime_ps": 72, "percent_of_heat": 1.4}, {"branch": 3, "at": "q = (1/15, 1/15, 0)", "equivalent_wavevectors": 4, "frequency_cm-1": 56, "speed_km_per_s": 6.0, "lifetime_ps": 30, "percent_of_heat": 1.4}, {"branch": 3, "at": "q = (1/15, 1/15, 1/9)", "equivalent_wavevectors": 8, "frequency_cm-1": 61, "speed_km_per_s": 5.5, "lifetime_ps": 19, "percent_of_heat": 1.3}, {"branch": 2, "at": "q = (1/15, 0, 1/9)", "equivalent_wavevectors": 8, "frequency_cm-1": 31, "speed_km_per_s": 3.6, "lifetime_ps": 39, "percent_of_heat": 1.3}, {"branch": 2, "at": "q = (2/15, 1/15, 1/9)", "equivalent_wavevectors": 16, "frequency_cm-1": 55, "speed_km_per_s": 4.1, "lifetime_ps": 14, "percent_of_heat": 0.9}], "heat_capacity_weighted_anharmonic_linewidth_percent_of_frequency": 1.3, "cubic_forces_at_classical_thermal_displacements_percent_of_harmonic": 18, "four_phonon_percent_of_heat_carrying_phonons_scattering": 19, "tunnelling_percent_of_conductivity": 3}, "structure": {"cell": {"a": 3.667, "c": 6.755}, "sites": [["Ca", "2e", 0, 0, 0.25], ["Cu", "2b", 0.5, 0.5, 0], ["N", "2c", 0, 0.5, 0]], "relaxed_in": "r²SCAN", "starting_structure": "a calculated one from the Alexandria database"}, "ground_state": {"method": "r²SCAN", "program": "dft", "energy_above_hull_meV_per_atom": 0, "magnetic_order": "none"}, "notes_on_the_results": {"notes": ["The conductivity would be 42% higher without four-phonon scattering, and 4% lower in the relaxation-time approximation. The rise without four-phonon scattering is more than those collisions' share suggests, partly since it rests on modes with little other scattering, which are sampled coarsely.", "Our own correction for the longest sound waves, which phono3py's mesh samples poorly, gives 5% of the conductivity.", "The grains' walls are taken to scatter every phonon. The conductivity in grains includes 0.30 W/(m K) of tunnelling, which was calculated again with the walls' scattering added to the modes' widths. The values by axis within one grain include tunnelling.", "By the fitted force constants, the lowest optical mode at Γ is 77 cm⁻¹, moving the atoms mostly along c, with 99% of its kinetic energy on Cu; and the lowest mode of the waves that double the cell, at Z, is 68 cm⁻¹, moving the atoms mostly perpendicular to c, with 58% of its kinetic energy on Cu and 34% on Ca. A mode can be low because its atoms are heavy, so these shares needn't show which atom is held most loosely.", "A separate calculation of its harmonic spectrum, by frozen waves, found no imaginary mode at its own wavevectors.", "The remaining notes are on the crystal's structure and ground state.", "In r²SCAN, a gap as narrow as this crystal's is often half the real one, or less."]}, "run_times": {"this_property": ["Drawing of randomly displaced supercells: 1 s on 4 vCPUs (AMD EPYC).", "r²SCAN single point, 100 runs: from 11 s (18 atoms, 24 k-points) to 29 s (30 atoms, 20 k-points) on 4 vCPUs (AMD EPYC), summing to 33 min.", "r²SCAN single point, 12 runs (30 atoms): from 7 s (24 k-points) to 19 s (56 k-points) on 16 vCPUs (AMD EPYC), summing to 2.6 min.", "r²SCAN DFPT permittivity and Born charges with their ground state (6 atoms, 392 k-points, 1,280-point k-mesh for the density and further k-points of its own for the field's response): 42 s on 4 vCPUs (AMD EPYC 9R45).", "phono3py and FourPhonon, phonon Boltzmann transport with three-phonon scattering and randomly sampled four-phonon processes, after a fit of force constants to given forces (6 atoms, 2,025 three-phonon q-points): 4.0 min on 16 vCPUs (AMD EPYC).", "Together these used 4.0 vCPU-hours."]}}